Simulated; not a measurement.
{"formula": "MnFeTe2", "space_group": "P-4m2", "property": "band gap and magnetic moments under pressure", "method": {"name": "r²SCAN+rVV10, from cells of slightly less and more volume with the shape and atoms relaxed, at 0 K", "program": "dft", "known_error": "In our tests of r²SCAN on nine mostly stiff crystals without moments, the gap's dE/d ln V was on average 1.0 eV from the measured one and its dE/dP 7 meV per GPa, though a soft crystal's error per GPa can be many times that, and those tests say nothing of a magnet's slopes."}, "notes": ["Its molecules, chains or layers are only weakly bound to one another, so the modulus, and any slope per GPa, is rough.", "The slopes leave out spin–orbit coupling, which can change them.", "The remaining notes are on the crystal's structure and ground state.", "r²SCAN's large moments can open a gap in a chalcogenide or pnictide of Fe, Co or Ni that is really a metal, as FeSe is, though a real gap may also be over twice as wide.", "r²SCAN+rVV10 can choose the wrong magnetic order, or give one to a crystal that really has none."], "caution": "Some of these results are doubtful; see the notes after them.", "structure": {"cell": {"a": 4.12, "c": 6.298}, "sites": [["Mn", "1a", 0, 0, 0], ["Fe", "1b", 0.5, 0.5, 0], ["Te", "2g", 0, 0.5, 0.2716]], "relaxed_in": "r²SCAN+rVV10", "starting_structure": "a calculated one from the Alexandria database"}, "values": {"gap_slope_with_pressure_meV_per_GPa": -33.7, "gap_slope_with_log_volume_eV": 0.66, "least_direct_gap_slope_with_log_volume_eV": 0.7, "log_moment_slope_with_log_volume": 0.2, "hydrostatic_bulk_modulus_GPa": 19.5}, "ground_state": {"method": "r²SCAN+rVV10", "program": "dft", "energy_above_hull_meV_per_atom": 71, "band_gap_eV": 0.64, "band_gap_with_spin_orbit_eV": 0.6, "magnetic_order": "antiferromagnetic", "kind_of_order_is_decided_in_this_method": false}, "notes_on_the_results": {"notes": ["With 2% less and more volume (steps of 0.02 in ln V), and the shape and atoms relaxed, in the same magnetic order, the pressure changes by +0.42 and −0.35 GPa, which is a bulk modulus of 19.5 GPa. Each 1% of volume changes a by 0.23% and c by 0.54%.", "The r²SCAN+rVV10 gap changes by −14 meV when squeezed and by +13 meV when stretched, so dE/d ln V is 0.66 eV and dE/dP is −33.7 meV per GPa.", "The least direct gap changes by −15 meV when squeezed and by +13 meV when stretched, so its dE/d ln V is 0.70 eV and its dE/dP is −36.2 meV per GPa.", "The integral of the spin density's size, which is 1.97 μB per atom, changes by −0.41% when squeezed and by +0.37% when stretched, so d ln m/d ln V is 0.20.", "A slope of under 1 eV in the volume is within the method's error, so even its sign is unsure.", "The remaining notes are on the crystal's structure and ground state.", "The magnetic order is undecided, since the states that were compared may fill their orbitals differently.", "In its magnetic order, a distortion strains the crystal by up to 2.7%, which is averaged out in the structure that is given."]}, "run_times": {"this_property": ["r²SCAN+rVV10 relaxation in a fixed cell, 6 runs (8 atoms, 200 k-points, spin-polarised): from 10 s (1 step) to 21 s (3 steps) on 16 vCPUs, summing to 97 s.", "r²SCAN+rVV10 single point with band energies, 3 runs (8 atoms, 200 k-points, spin-polarised): from 14 s to 21 s (both of those: bands at 35 k-points) on 16 vCPUs, summing to 52 s.", "Together these used 40 vCPU-minutes."]}}